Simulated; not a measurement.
{"formula": "AgVF6", "space_group": "P4_2/mcm", "property": "elastic stiffness", "method": {"name": "r²SCAN, from the stresses under strains of about 1% with the atoms relaxed, at 0 K", "program": "dft", "known_error": "In our tests of r²SCAN on semiconductors and insulators without moments, the bulk modulus was typically 6% from the measured one (167 crystals), and the shear modulus 4%, mostly too high (57)."}, "notes": ["The constants are the independent ones, in Voigt's notation, with x along a and y in the plane of a and b.", "The remaining notes are on the crystal's structure and ground state.", "r²SCAN puts Cu's and Ag's filled d levels too high, so such a compound's gap is typically 1 to 2 eV too narrow, and can close."], "caution": "Some of these results are doubtful; see the notes after them.", "values": {"bulk_modulus_GPa": null, "shear_modulus_GPa": null, "young_modulus_GPa": null, "poisson_ratio": null, "elastically_stable": false, "elastic_constants_GPa": {"C11": 61.7, "C12": 41.5, "C13": 32.7, "C33": 61.2, "C44": -1.9, "C66": 4.7}, "density_g_per_cm3": 4.32}, "structure": {"cell": {"a": 4.79, "c": 9.139}, "sites": [["Ag", "2b", 0, 0, 0.25], ["V", "2c", 0.5, 0.5, 0], ["F", "4i", 0.236, 0.236, 0], ["F", "8o", 0.3128, 0.3128, 0.3624]], "relaxed_in": "r²SCAN", "starting_structure": "a guess, made by putting other elements into another crystal's structure, and relaxing or resizing it with learned potentials"}, "ground_state": {"method": "r²SCAN", "program": "dft", "energy_above_hull_meV_per_atom": 7, "magnetic_order": "none"}, "notes_on_the_results": {"notes": ["The crystal is mechanically unstable, and has no moduli: the strain ε₄ lowers its energy. That strain's stiffness is so near zero that a small error could reverse this.", "The remaining notes are on the crystal's structure and ground state.", "The crystal lies 7 meV per atom above another structure of this formula, one from Alexandria in space group R-3."]}, "run_times": {"this_property": ["r²SCAN relaxation in a fixed cell for the elastic constants, 4 runs (16 atoms, 100 k-points): from 10 s (3 steps) to 18 s (5 steps) on 16 vCPUs (AMD EPYC), summing to 51 s.", "r²SCAN relaxation in a fixed cell for the elastic constants (16 atoms, 100 k-points, 1 step): 11 s on 4 vCPUs (AMD EPYC).", "Together these used 14 vCPU-minutes."]}}